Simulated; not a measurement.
{"material": "amorphous Ga₀.₇Ti₀.₃O₁.₆₅ on Ge", "family": "amorphous insulators on silicon, germanium and other cubic channels", "design": {"channel": "Ge", "host": "Ga", "guest": "Ti", "share": 0.3, "nitrogen": 0}, "what": "one periodic stack of amorphous Ga₀.₇Ti₀.₃O₁.₆₅ and Ge(001), with two interfaces", "formula": "Ga38Ti16Ge88O105", "method": "A stack is periodic, with two abrupt interfaces on Ge(001), and has no native oxide, interlayer, hydrogen or fixed charge. The insulator has just enough extra anions to take the electrons of the faces' cut bonds. The insulator was melted and quenched between the faces by the learned potential PET-MAD, with every mass set to 25 u, under restraints that keep the channel whole, its back bonds free of anions, the anions apart and the film unpolarised. Then r²SCAN relaxed it for up to about eight steps at one k-point, with the channel's inner planes held, and lined up the two sides by the potentials at their atoms. The insulator's edges are medians over 6 cells of the glass alone, which PET-MAD quenched and r²SCAN relaxed. They are from PBE0 with 1/ε∞ of exact exchange, in one snapshot of PET-MAD's zero-point and 300 K vibrations. The channel's edges are HSE06's at r²SCAN's lattice, with the valence edge raised as spin–orbit coupling raises r²SCAN's. The code is our DFT code, but for the channel's lattice and spin–orbit shift and the glass's ε∞, which are VASP's.", "check_against_measurements": {"summary": "This method failed its check, against internal photoemission from one group on 12 channels and photoemission from seven groups on silicon. Between channels, a change in the insulator's conduction edge over the channel's valence edge was 0.68 eV off (root mean square), where 0.5 was allowed and predicting no change gives 0.70. A change of insulator was 0.69 eV off for electrons, against 0.64, and 0.87 for holes, against 0.92. Without silica, both were about twice as far off as predicting no change. Against internal photoemission, the conduction edges of insulators other than silica lay 0.5 eV too low on silicon, on average, and 0.5 eV too high on germanium. Barriers for holes were 0.7 eV too high on average, and Al₂O₃'s and HfO₂'s on silicon 0.9 to 2.3 eV too high. Nine of the alloy channels weren't compared, SiGe among them. The channel's gap, which the barrier for electrons subtracts, is unchecked, as are the density, the permittivity and the bonds.", "properties": {}}, "caveats": ["The potential feels no long-range field, and it sets where the ions near the interface end up, and so the interface's dipole. Melting eight pairs again in r²SCAN moved their mean barriers by up to 0.7 eV, and the standard errors leave that out.", "A stack has a gap if r²SCAN gives it over 0.3 eV at its one k-point. The others are averaged in, and the mean is unsound if they are the majority.", "By our own rule, a cell is partly crystallised if its cations' strongest Bragg peak is over half a perfect crystal's. Glassy ones have 0.15 to 0.4 of it, and some lie between.", "The hybrid's gaps of these glasses can miss those of real films by about 2 eV either way. Silica's is 9.9 eV against a measured 8.9 (Afanas'ev and Stesmans, 2000)."], "this_stack": {"electron_barrier_ev": 1.019, "hole_barrier_ev": 3.587, "r2scan_gap_at_one_k_point_ev": 0.74}, "mean_of_all_stacks": {"electron_barrier_ev": 1.002, "hole_barrier_ev": 3.605, "percent_with_a_gap": 100.0}, "partly_crystallised": false, "strongest_bragg_peak_of_the_cations": 0.345, "mean_atom_of_the_channel_faces": {"bonds_to_insulator_anions": 2.0, "bonds_to_insulator_cations": 0.062, "bonds_along_the_face": 0.0, "share_with_under_four_bonds": 0.0}, "largest_force_left_ev_angstrom": 0.044, "quench_ps": 15.0, "structure_from_learned_potential": {"lattice_angstrom": [[11.361, 0.0, 0.0], [0.0, 11.361, 0.0], [0.0, 0.0, 32.195]], "sites_fractional": [["Ge", 0.0026, 0.0057, 0.4326], ["Ge", 0.2174, 0.2017, 0.438], ["Ge", 0.0072, 0.5142, 0.4424], ["Ge", 0.2144, 0.7282, 0.4507], ["Ge", 0.5229, 0.0137, 0.4422], ["Ge", 0.7136, 0.2376, 0.444], ["Ge", 0.507, 0.4991, 0.4455], ["Ge", 0.8053, 0.7889, 0.4455], ["Ge", 0.1213, 0.3679, 0.4004], ["Ge", 0.3699, 0.1064, 0.3963], ["Ge", 0.1259, 0.8647, 0.3968], ["Ge", 0.3718, 0.6299, 0.4049], ["Ge", 0.6059, 0.3643, 0.3959], ["Ge", 0.8654, 0.1363, 0.398], ["Ge", 0.6392, 0.8735, 0.4012], ["Ge", 0.8729, 0.6294, 0.3975], ["Ge", 0.9967, 0.2529, 0.3537], ["Ge", 0.247, 0.9889, 0.352], ["Ge", 0.9989, 0.7459, 0.3522], ["Ge", 0.2513, 0.4995, 0.3572], ["Ge", 0.4881, 0.2397, 0.3521], ["Ge", 0.7503, 0.0015, 0.3538], ["Ge", 0.502, 0.7503, 0.3574], ["Ge", 0.7437, 0.4966, 0.3554], ["Ge", 0.125, 0.125, 0.3088], ["Ge", 0.375, 0.375, 0.3088], ["Ge", 0.125, 0.625, 0.3088], ["Ge", 0.375, 0.875, 0.3088], ["Ge", 0.625, 0.125, 0.3088], ["Ge", 0.875, 0.375, 0.3088], ["Ge", 0.625, 0.625, 0.3088], ["Ge", 0.875, 0.875, 0.3088], ["Ge", 0.0, 0.0, 0.2647], ["Ge", 0.25, 0.25, 0.2647], ["Ge", 0.0, 0.5, 0.2647], ["Ge", 0.25, 0.75, 0.2647], ["Ge", 0.5, 0.0, 0.2647], ["Ge", 0.75, 0.25, 0.2647], ["Ge", 0.5, 0.5, 0.2647], ["Ge", 0.75, 0.75, 0.2647], ["Ge", 0.125, 0.375, 0.2205], ["Ge", 0.375, 0.125, 0.2205], ["Ge", 0.125, 0.875, 0.2205], ["Ge", 0.375, 0.625, 0.2205], ["Ge", 0.625, 0.375, 0.2205], ["Ge", 0.875, 0.125, 0.2205], ["Ge", 0.625, 0.875, 0.2205], ["Ge", 0.875, 0.625, 0.2205], ["Ge", 0.0, 0.25, 0.1764], ["Ge", 0.25, 0.0, 0.1764], ["Ge", 0.0, 0.75, 0.1764], ["Ge", 0.25, 0.5, 0.1764], ["Ge", 0.5, 0.25, 0.1764], ["Ge", 0.75, 0.0, 0.1764], ["Ge", 0.5, 0.75, 0.1764], ["Ge", 0.75, 0.5, 0.1764], ["Ge", 0.125, 0.125, 0.1323], ["Ge", 0.375, 0.375, 0.1323], ["Ge", 0.125, 0.625, 0.1323], ["Ge", 0.375, 0.875, 0.1323], ["Ge", 0.625, 0.125, 0.1323], ["Ge", 0.875, 0.375, 0.1323], ["Ge", 0.625, 0.625, 0.1323], ["Ge", 0.875, 0.875, 0.1323], ["Ge", 0.0046, 0.0013, 0.0844], ["Ge", 0.2463, 0.2532, 0.0865], ["Ge", 0.9983, 0.5039, 0.0909], ["Ge", 0.2538, 0.7506, 0.0853], ["Ge", 0.5034, 0.9989, 0.0873], ["Ge", 0.7531, 0.2493, 0.0873], ["Ge", 0.4969, 0.5033, 0.0865], ["Ge", 0.7531, 0.7526, 0.0855], ["Ge", 0.1141, 0.3841, 0.0456], ["Ge", 0.384, 0.1336, 0.0451], ["Ge", 0.1501, 0.8938, 0.0393], ["Ge", 0.3745, 0.6236, 0.0385], ["Ge", 0.632, 0.3832, 0.0454], ["Ge", 0.8839, 0.1351, 0.0401], ["Ge", 0.631, 0.8796, 0.0401], ["Ge", 0.8985, 0.6374, 0.0448], ["Ge", 0.9731, 0.296, 0.9954], ["Ge", 0.292, 0.0122, 0.9917], ["Ge", 0.0274, 0.7652, 0.9964], ["Ge", 0.2411, 0.4874, 0.9976], ["Ge", 0.5337, 0.2321, 0.0031], ["Ge", 0.7493, 0.0223, 0.9962], ["Ge", 0.4794, 0.7785, 0.9965], ["Ge", 0.7727, 0.5048, 0.007], ["Ga", 0.0895, 0.7598, 0.7946], ["O", 0.9388, 0.9107, 0.8768], ["O", 0.0509, 0.7731, 0.9391], ["O", 0.1444, 0.3857, 0.8826], ["Ga", 0.9871, 0.7533, 0.6945], ["O", 0.5536, 0.7231, 0.5313], ["O", 0.6198, 0.1233, 0.4622], ["O", 0.1347, 0.823, 0.5911], ["Ga", 0.0029, 0.2999, 0.6713], ["Ti", 0.5116, 0.9081, 0.5407], ["O", 0.0447, 0.7178, 0.8489], ["O", 0.5311, 0.7354, 0.9478], ["O", 0.9085, 0.904, 0.4606], ["O", 0.9863, 0.7153, 0.7537], ["O", 0.3144, 0.2164, 0.8806], ["Ga", 0.6804, 0.9631, 0.6828], ["Ga", 0.5657, 0.1966, 0.9066], ["Ga", 0.4432, 0.4276, 0.8597], ["Ga", 0.7547, 0.2359, 0.6297], ["Ga", 0.6667, 0.4549, 0.592], ["O", 0.7181, 0.5392, 0.5449], ["Ga", 0.3571, 0.2413, 0.7386], ["Ga", 0.7558, 0.9538, 0.5981], ["O", 0.9981, 0.4939, 0.5797], ["O", 0.881, 0.3963, 0.8851], ["O", 0.9044, 0.0701, 0.8023], ["Ga", 0.155, 0.9234, 0.6406], ["O", 0.4978, 0.1625, 0.7271], ["Ga", 0.4339, 0.9297, 0.787], ["O", 0.0534, 0.286, 0.8192], ["O", 0.5172, 0.7296, 0.6326], ["Ga", 0.7587, 0.4809, 0.4933], ["O", 0.0008, 0.2388, 0.5568], ["O", 0.1113, 0.9171, 0.8036], ["O", 0.6229, 0.8128, 0.7133], ["Ti", 0.9696, 0.8075, 0.6035], ["Ti", 0.0228, 0.3877, 0.5382], ["O", 0.6469, 0.5524, 0.4593], ["Ti", 0.3024, 0.0373, 0.8831], ["Ti", 0.0006, 0.3037, 0.8894], ["O", 0.8077, 0.3891, 0.6121], ["O", 0.1557, 0.7536, 0.6985], ["O", 0.2681, 0.1553, 0.6995], ["Ga", 0.9987, 0.4781, 0.7288], ["O", 0.8075, 0.6678, 0.826], ["Ga", 0.3275, 0.2836, 0.9338], ["O", 0.803, 0.856, 0.7794], ["O", 0.1759, 0.0926, 0.8414], ["O", 0.0062, 0.3122, 0.7287], ["O", 0.3924, 0.7615, 0.7083], ["O", 0.5216, 0.9727, 0.6705], ["O", 0.3686, 0.4383, 0.9107], ["O", 0.6539, 0.6377, 0.7734], ["O", 0.2122, 0.9144, 0.8954], ["O", 0.9321, 0.4624, 0.49], ["Ga", 0.4331, 0.8404, 0.6593], ["Ga", 0.3596, 0.642, 0.8119], ["Ga", 0.416, 0.6071, 0.6212], ["O", 0.9215, 0.1957, 0.6407], ["O", 0.2803, 0.3407, 0.9837], ["O", 0.6615, 0.5469, 0.8912], ["Ti", 0.217, 0.2855, 0.835], ["O", 0.5853, 0.9766, 0.7983], ["Ga", 0.9033, 0.8742, 0.9338], ["O", 0.1696, 0.4045, 0.5228], ["Ga", 0.8072, 0.0959, 0.8929], ["O", 0.4096, 0.5772, 0.7545], ["O", 0.3934, 0.9604, 0.8421], ["O", 0.3851, 0.2863, 0.5601], ["Ga", 0.4695, 0.5905, 0.5397], ["O", 0.5113, 0.5085, 0.5895], ["O", 0.304, 0.939, 0.6579], ["O", 0.8666, 0.7381, 0.572], ["O", 0.7971, 0.2523, 0.7676], ["O", 0.4321, 0.4792, 0.4983], ["Ga", 0.9664, 0.2104, 0.7753], ["O", 0.4856, 0.5729, 0.8385], ["O", 0.3765, 0.886, 0.9788], ["Ti", 0.573, 0.9416, 0.8589], ["O", 0.313, 0.4092, 0.8243], ["Ga", 0.8194, 0.6864, 0.7655], ["O", 0.4864, 0.2641, 0.951], ["O", 0.1806, 0.5618, 0.9544], ["O", 0.1075, 0.1017, 0.4595], ["O", 0.9574, 0.1411, 0.8797], ["O", 0.1111, 0.6148, 0.4628], ["O", 0.7432, 0.85, 0.6452], ["O", 0.331, 0.6332, 0.5706], ["Ga", 0.2299, 0.5172, 0.902], ["O", 0.0265, 0.2687, 0.9455], ["O", 0.6799, 0.8824, 0.5558], ["O", 0.5583, 0.3202, 0.8681], ["O", 0.3146, 0.5717, 0.6636], ["O", 0.3768, 0.3756, 0.7081], ["O", 0.2598, 0.6524, 0.8714], ["O", 0.609, 0.7938, 0.8716], ["Ti", 0.665, 0.677, 0.9236], ["Ga", 0.2607, 0.777, 0.5555], ["Ga", 0.5023, 0.4712, 0.726], ["O", 0.7381, 0.5937, 0.6279], ["Ti", 0.5338, 0.7101, 0.7425], ["O", 0.5104, 0.0482, 0.8987], ["O", 0.7243, 0.0145, 0.8528], ["O", 0.7249, 0.2303, 0.9055], ["Ga", 0.0189, 0.0203, 0.8424], ["O", 0.9181, 0.975, 0.5869], ["O", 0.8216, 0.6981, 0.7035], ["Ti", 0.2646, 0.6659, 0.7203], ["O", 0.606, 0.37, 0.75], ["O", 0.1387, 0.0809, 0.6189], ["Ti", 0.1983, 0.0492, 0.7798], ["O", 0.2297, 0.6897, 0.7799], ["O", 0.1557, 0.5155, 0.7215], ["O", 0.6343, 0.1252, 0.9838], ["O", 0.2837, 0.205, 0.7865], ["O", 0.7142, 0.0743, 0.6329], ["Ga", 0.8887, 0.756, 0.8609], ["O", 0.4564, 0.771, 0.7908], ["O", 0.3213, 0.251, 0.4738], ["O", 0.7222, 0.0504, 0.7303], ["O", 0.7081, 0.4482, 0.8245], ["O", 0.5278, 0.0618, 0.5607], ["O", 0.796, 0.7066, 0.4907], ["Ga", 0.7541, 0.4092, 0.7739], ["O", 0.5806, 0.5891, 0.6971], ["Ga", 0.1527, 0.7657, 0.8912], ["O", 0.7963, 0.0032, 0.9415], ["O", 0.8668, 0.5148, 0.7574], ["O", 0.7038, 0.2678, 0.683], ["O", 0.2869, 0.0946, 0.9446], ["O", 0.8578, 0.3957, 0.9815], ["Ti", 0.9009, 0.5304, 0.6225], ["O", 0.1608, 0.3263, 0.6508], ["Ga", 0.9928, 0.1198, 0.5951], ["O", 0.9739, 0.6755, 0.6411], ["Ga", 0.718, 0.3856, 0.8775], ["Ga", 0.7213, 0.7188, 0.5411], ["O", 0.3306, 0.9866, 0.7498], ["O", 0.4749, 0.9379, 0.4865], ["O", 0.0817, 0.1046, 0.7527], ["Ga", 0.243, 0.4369, 0.6816], ["O", 0.7074, 0.5979, 0.9706], ["O", 0.3998, 0.165, 0.6346], ["Ti", 0.6615, 0.2129, 0.7298], ["Ti", 0.7578, 0.9952, 0.7888], ["Ga", 0.3214, 0.3558, 0.5153], ["O", 0.2409, 0.7851, 0.4997], ["O", 0.8159, 0.7466, 0.9131], ["Ti", 0.6906, 0.6962, 0.6688], ["Ga", 0.2422, 0.1856, 0.6429], ["O", 0.3812, 0.8755, 0.5697], ["O", 0.9593, 0.4596, 0.6706], ["O", 0.9096, 0.8698, 0.991], ["O", 0.7405, 0.3197, 0.4889], ["Ti", 0.4877, 0.1958, 0.5861], ["Ga", 0.4005, 0.062, 0.689], ["O", 0.6215, 0.2877, 0.5963], ["O", 0.004, 0.89, 0.6598], ["Ga", 0.6511, 0.6055, 0.8323]]}, "structure_after_r2scan": {"lattice_angstrom": [[11.361, 0.0, 0.0], [0.0, 11.361, 0.0], [0.0, 0.0, 32.195]], "sites_fractional": [["Ge", 0.998, 0.0078, 0.432], ["Ge", 0.2111, 0.2043, 0.4366], ["Ge", 0.0051, 0.5166, 0.4417], ["Ge", 0.2106, 0.7314, 0.4488], ["Ge", 0.5209, 0.02, 0.4407], ["Ge", 0.71, 0.2433, 0.4431], ["Ge", 0.5015, 0.5053, 0.4441], ["Ge", 0.8022, 0.7911, 0.4445], ["Ge", 0.1166, 0.37, 0.3998], ["Ge", 0.3662, 0.1103, 0.3962], ["Ge", 0.1214, 0.8678, 0.3963], ["Ge", 0.3696, 0.6355, 0.4042], ["Ge", 0.6014, 0.3677, 0.3958], ["Ge", 0.8624, 0.1394, 0.3982], ["Ge", 0.6367, 0.8782, 0.4013], ["Ge", 0.8711, 0.6314, 0.3976], ["Ge", 0.9953, 0.2521, 0.3529], ["Ge", 0.2468, 0.9892, 0.3515], ["Ge", 0.9983, 0.7456, 0.3515], ["Ge", 0.2508, 0.5003, 0.3567], ["Ge", 0.4875, 0.24, 0.3515], ["Ge", 0.7505, 0.0026, 0.3533], ["Ge", 0.5026, 0.7526, 0.3565], ["Ge", 0.7426, 0.4974, 0.355], ["Ge", 0.125, 0.125, 0.3088], ["Ge", 0.375, 0.375, 0.3088], ["Ge", 0.125, 0.625, 0.3088], ["Ge", 0.375, 0.875, 0.3088], ["Ge", 0.625, 0.125, 0.3088], ["Ge", 0.875, 0.375, 0.3088], ["Ge", 0.625, 0.625, 0.3088], ["Ge", 0.875, 0.875, 0.3088], ["Ge", 0.0, 0.0, 0.2647], ["Ge", 0.25, 0.25, 0.2647], ["Ge", 0.0, 0.5, 0.2647], ["Ge", 0.25, 0.75, 0.2647], ["Ge", 0.5, 0.0, 0.2647], ["Ge", 0.75, 0.25, 0.2647], ["Ge", 0.5, 0.5, 0.2647], ["Ge", 0.75, 0.75, 0.2647], ["Ge", 0.125, 0.375, 0.2205], ["Ge", 0.375, 0.125, 0.2205], ["Ge", 0.125, 0.875, 0.2205], ["Ge", 0.375, 0.625, 0.2205], ["Ge", 0.625, 0.375, 0.2205], ["Ge", 0.875, 0.125, 0.2205], ["Ge", 0.625, 0.875, 0.2205], ["Ge", 0.875, 0.625, 0.2205], ["Ge", 0.0, 0.25, 0.1764], ["Ge", 0.25, 0.0, 0.1764], ["Ge", 0.0, 0.75, 0.1764], ["Ge", 0.25, 0.5, 0.1764], ["Ge", 0.5, 0.25, 0.1764], ["Ge", 0.75, 0.0, 0.1764], ["Ge", 0.5, 0.75, 0.1764], ["Ge", 0.75, 0.5, 0.1764], ["Ge", 0.125, 0.125, 0.1323], ["Ge", 0.375, 0.375, 0.1323], ["Ge", 0.125, 0.625, 0.1323], ["Ge", 0.375, 0.875, 0.1323], ["Ge", 0.625, 0.125, 0.1323], ["Ge", 0.875, 0.375, 0.1323], ["Ge", 0.625, 0.625, 0.1323], ["Ge", 0.875, 0.875, 0.1323], ["Ge", 0.004, 0.0002, 0.0852], ["Ge", 0.2458, 0.2523, 0.0868], ["Ge", 0.9997, 0.5016, 0.0914], ["Ge", 0.2544, 0.7485, 0.0857], ["Ge", 0.5025, 0.998, 0.0874], ["Ge", 0.7527, 0.2476, 0.0878], ["Ge", 0.4963, 0.5024, 0.0875], ["Ge", 0.7521, 0.7523, 0.0863], ["Ge", 0.1114, 0.3791, 0.0454], ["Ge", 0.3778, 0.1278, 0.0443], ["Ge", 0.1439, 0.8868, 0.0402], ["Ge", 0.3731, 0.6186, 0.0386], ["Ge", 0.6254, 0.3774, 0.0462], ["Ge", 0.8825, 0.1313, 0.0404], ["Ge", 0.6287, 0.8771, 0.0401], ["Ge", 0.8924, 0.6307, 0.046], ["Ge", 0.9699, 0.2907, 0.9959], ["Ge", 0.2859, 0.9981, 0.993], ["Ge", 0.0154, 0.7609, 0.9989], ["Ge", 0.2363, 0.4842, 0.998], ["Ge", 0.527, 0.2279, 0.0036], ["Ge", 0.744, 0.0218, 0.998], ["Ge", 0.4789, 0.7727, 0.9983], ["Ge", 0.7698, 0.4942, 0.0102], ["Ga", 0.0719, 0.7592, 0.7961], ["O", 0.9267, 0.907, 0.8784], ["O", 0.0397, 0.7681, 0.9414], ["O", 0.1324, 0.3864, 0.8819], ["Ga", 0.9715, 0.7604, 0.6949], ["O", 0.5433, 0.7295, 0.5309], ["O", 0.6172, 0.1285, 0.4617], ["O", 0.1229, 0.8292, 0.5905], ["Ga", 0.9859, 0.309, 0.6727], ["Ti", 0.5019, 0.9145, 0.5394], ["O", 0.0294, 0.7119, 0.8498], ["O", 0.5315, 0.7353, 0.9487], ["O", 0.9046, 0.9056, 0.4603], ["O", 0.9723, 0.7126, 0.7538], ["O", 0.2969, 0.2117, 0.8827], ["Ga", 0.6686, 0.9688, 0.683], ["Ga", 0.562, 0.1913, 0.9071], ["Ga", 0.4372, 0.4251, 0.8579], ["Ga", 0.7418, 0.2437, 0.6301], ["Ga", 0.655, 0.4646, 0.5919], ["O", 0.7114, 0.5451, 0.5449], ["Ga", 0.3408, 0.2372, 0.7392], ["Ga", 0.7417, 0.9599, 0.5983], ["O", 0.9851, 0.4996, 0.5806], ["O", 0.8705, 0.3963, 0.8832], ["O", 0.8895, 0.074, 0.8015], ["Ga", 0.1445, 0.9284, 0.6405], ["O", 0.4839, 0.1667, 0.7246], ["Ga", 0.4148, 0.9363, 0.7938], ["O", 0.041, 0.2845, 0.8197], ["O", 0.5011, 0.7346, 0.6348], ["Ga", 0.7536, 0.4887, 0.4928], ["O", 0.9855, 0.2465, 0.5574], ["O", 0.083, 0.9182, 0.8033], ["O", 0.6025, 0.8195, 0.7131], ["Ti", 0.9581, 0.8143, 0.6035], ["Ti", 0.0118, 0.3948, 0.5385], ["O", 0.6388, 0.5591, 0.4602], ["Ti", 0.2717, 0.0323, 0.885], ["Ti", 0.9884, 0.3023, 0.8892], ["O", 0.794, 0.3976, 0.6136], ["O", 0.14, 0.7597, 0.6993], ["O", 0.2603, 0.1526, 0.698], ["Ga", 0.9822, 0.4881, 0.7298], ["O", 0.7976, 0.6678, 0.8263], ["Ga", 0.3251, 0.2888, 0.9326], ["O", 0.7894, 0.859, 0.7786], ["O", 0.1574, 0.0907, 0.8421], ["O", 0.9895, 0.3213, 0.7299], ["O", 0.3751, 0.7681, 0.7108], ["O", 0.5127, 0.9788, 0.6671], ["O", 0.3633, 0.438, 0.9092], ["O", 0.6373, 0.6502, 0.7758], ["O", 0.1873, 0.9042, 0.8918], ["O", 0.9282, 0.4687, 0.4899], ["Ga", 0.4202, 0.8455, 0.6628], ["Ga", 0.3441, 0.6449, 0.8139], ["Ga", 0.401, 0.6131, 0.6213], ["O", 0.9086, 0.2035, 0.6411], ["O", 0.2766, 0.3383, 0.9828], ["O", 0.6486, 0.5403, 0.8935], ["Ti", 0.2044, 0.2835, 0.8359], ["O", 0.5703, 0.9805, 0.801], ["Ga", 0.8946, 0.8707, 0.9357], ["O", 0.1597, 0.41, 0.5246], ["Ga", 0.7945, 0.0924, 0.8944], ["O", 0.3943, 0.5837, 0.7559], ["O", 0.3894, 0.9691, 0.8504], ["O", 0.3834, 0.2986, 0.5563], ["Ga", 0.4564, 0.5987, 0.5392], ["O", 0.5, 0.5182, 0.5893], ["O", 0.2946, 0.9456, 0.6561], ["O", 0.8545, 0.7444, 0.5724], ["O", 0.7809, 0.2576, 0.7685], ["O", 0.4195, 0.4903, 0.4968], ["Ga", 0.9534, 0.2136, 0.775], ["O", 0.4714, 0.5733, 0.8389], ["O", 0.371, 0.8736, 0.9803], ["Ti", 0.5718, 0.9345, 0.8609], ["O", 0.3038, 0.4036, 0.8245], ["Ga", 0.8038, 0.6892, 0.7662], ["O", 0.478, 0.2537, 0.9507], ["O", 0.1759, 0.5583, 0.9546], ["O", 0.1033, 0.1038, 0.4588], ["O", 0.943, 0.14, 0.8797], ["O", 0.1136, 0.6129, 0.4613], ["O", 0.7295, 0.8568, 0.6455], ["O", 0.3191, 0.6421, 0.5705], ["Ga", 0.2214, 0.5125, 0.9021], ["O", 0.0194, 0.2662, 0.945], ["O", 0.669, 0.8882, 0.5555], ["O", 0.5469, 0.3121, 0.8674], ["O", 0.3025, 0.5753, 0.6647], ["O", 0.3588, 0.3776, 0.7108], ["O", 0.2469, 0.6482, 0.8713], ["O", 0.6059, 0.7783, 0.8676], ["Ti", 0.6621, 0.6656, 0.9277], ["Ga", 0.2491, 0.7853, 0.554], ["Ga", 0.4841, 0.4758, 0.7274], ["O", 0.7227, 0.6013, 0.6288], ["Ti", 0.5174, 0.7177, 0.745], ["O", 0.5464, 0.033, 0.9044], ["O", 0.723, 0.0063, 0.8521], ["O", 0.7188, 0.2318, 0.9053], ["Ga", 0.9986, 0.0184, 0.843], ["O", 0.9045, 0.9813, 0.5874], ["O", 0.8052, 0.7084, 0.7042], ["Ti", 0.2475, 0.6721, 0.722], ["O", 0.5889, 0.374, 0.7507], ["O", 0.1239, 0.0859, 0.6187], ["Ti", 0.1751, 0.0498, 0.7807], ["O", 0.2138, 0.6936, 0.7815], ["O", 0.1407, 0.5223, 0.7227], ["O", 0.6349, 0.1291, 0.9851], ["O", 0.2666, 0.2033, 0.7869], ["O", 0.702, 0.0825, 0.6324], ["Ga", 0.8746, 0.7546, 0.8624], ["O", 0.4378, 0.7764, 0.794], ["O", 0.3119, 0.2574, 0.473], ["O", 0.706, 0.0558, 0.7306], ["O", 0.6874, 0.4566, 0.8253], ["O", 0.5194, 0.0699, 0.5601], ["O", 0.7898, 0.71, 0.4905], ["Ga", 0.7358, 0.4145, 0.7754], ["O", 0.5667, 0.5953, 0.6998], ["Ga", 0.135, 0.7542, 0.8927], ["O", 0.7937, 0.0032, 0.9434], ["O", 0.8456, 0.5193, 0.7566], ["O", 0.6916, 0.2729, 0.6837], ["O", 0.2763, 0.0721, 0.9441], ["O", 0.8541, 0.3894, 0.9826], ["Ti", 0.8874, 0.5386, 0.6227], ["O", 0.1449, 0.3325, 0.6529], ["Ga", 0.978, 0.1266, 0.5953], ["O", 0.9596, 0.6828, 0.6417], ["Ga", 0.7066, 0.3859, 0.8767], ["Ga", 0.711, 0.7254, 0.5399], ["O", 0.3054, 0.982, 0.7573], ["O", 0.471, 0.9444, 0.4854], ["O", 0.0653, 0.1092, 0.7498], ["Ga", 0.2287, 0.4426, 0.6836], ["O", 0.7019, 0.5873, 0.9737], ["O", 0.3812, 0.1806, 0.6309], ["Ti", 0.6477, 0.2187, 0.7304], ["Ti", 0.7444, 0.9977, 0.7891], ["Ga", 0.3111, 0.3666, 0.5127], ["O", 0.2341, 0.7903, 0.4981], ["O", 0.807, 0.7422, 0.9152], ["Ti", 0.6729, 0.702, 0.6699], ["Ga", 0.2223, 0.1922, 0.6433], ["O", 0.3701, 0.8835, 0.5674], ["O", 0.9455, 0.4689, 0.6713], ["O", 0.8966, 0.8628, 0.9929], ["O", 0.7375, 0.3269, 0.488], ["Ti", 0.4785, 0.2057, 0.5834], ["Ga", 0.401, 0.0839, 0.6794], ["O", 0.6097, 0.2965, 0.5966], ["O", 0.9931, 0.896, 0.6596], ["Ga", 0.6349, 0.6218, 0.836]]}, "definitions": "The barrier for holes is the channel's valence edge less the insulator's, and that for electrons is the insulator's conduction edge less the channel's. By our own rule, the glass's valence edge passes over one filled level for every 20 anions, which in oxides usually puts it 0.2 to 0.7 eV under the highest, and with nitrogen can put it further. Its conduction edge passes over up to as many empty levels that are spread over fewer than ten atoms.", "run_times": ["r²SCAN and HSE06 on the channel's crystal in our DFT code (8 atoms): 44 s on 16 vCPUs (Intel Xeon).", "melt, quench and vibrations of the glass with PET-MAD, 6 runs (114 atoms): 1,312 to 3,942 s each on 4 vCPUs (AMD EPYC, Intel Xeon).", "r²SCAN relaxation of the glass in our DFT code, 6 runs (114 atoms): 257 to 960 s each on 16 vCPUs (AMD EPYC, Intel Xeon).", "levels of the glass in our DFT code, once with HSE06 and twice with dielectric-dependent PBE0, 6 runs (114 atoms): 387 to 901 s each on 16 vCPUs (AMD EPYC, Intel Xeon).", "melt and quench of the insulator on the channel with PET-MAD, 10 runs (247 atoms): 592 to 2,670 s each on 16 vCPUs (AMD EPYC, Intel Xeon).", "r²SCAN relaxation of the stack in our DFT code, 10 runs (247 atoms): 220 to 1,071 s each on 16 vCPUs (AMD EPYC, Intel Xeon)."]}